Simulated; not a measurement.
{"property": "XPS core-level shifts at a defect", "host": "β-Ga₂O₃", "formula": "Ga2O3", "space_group": "C2/m", "defect": "Pt on a site of Ga", "symbol": "Pt_Ga(+1)", "charge": 1, "series": ["Core-level shifts of the host's atoms around a guest on a site of Ga in β-Ga₂O₃"], "method": "Every value is calculated by DFT, and not measured, in the plane-wave PAW program VASP 6.6.1. The cell has 170 sites, on a lattice from r²SCAN in our DFT code, with one mean-value k-point, a cutoff of 410 eV, a finer grid for the density than usual and the PAW files Ga_d_GW, O and Pt. The start is the lowest state of this charge in an earlier search of many sites, shapes and spins, in r²SCAN and HSE06. Its relaxation is in the meta-GGA r²SCAN, as a closed shell. That state's bonds, charges and core levels are used to choose at most three atoms, within 5.5 Å of the defect. On that structure, r²SCAN, the screened hybrid HSE06 and the GGA PBEsol give each one's binding energy as the difference of two total energies (ΔSCF), without and with a whole core hole. Its electron leaves the cell, the valence electrons relax, and the atoms and the other core electrons are held. The hole has no spin, and there is no spin–orbit coupling. Such an energy holds a constant of the PAW file, so only its shift is given, from a reference in the same supercell. Our own code aligns each cell with the perfect one by its far atoms' core levels, and takes out the potential of a charged defect's images, as Kumagai and Oba's point charges (Phys. Rev. B 89, 195205) in the crystal's calculated static permittivity. Bader charges are from critic2, with the smooth valence density summed in the whole density's basins, so they can differ from all-electron ones. The warm-ups start from neutral atoms' density, which in a charged cell draws a harmless warning from VASP's mixer (BRMIX).", "definitions": "A positive shift is to a higher binding energy. It's that between two peaks of one sample, with one Fermi level, in the limit of few defects. A defect that moves the Fermi level also moves all the peaks together, which isn't counted. A charged defect's own potential is counted, with no screening by free carriers or by a nearby defect of the other sign. The initial-state part is from the Kohn–Sham core level in the ground state, and the screening part is the rest, which is negative where the electrons screen the hole better than at the reference. The final state is the one that an SCF with a closed shell reached, and there are no satellites, widths or intensities. Few atoms lie beside a dilute defect, so a shift doesn't show that its peak could be seen. A small v is a vacancy.", "lab_check": "This method missed its lab check, whose mark was a mean miss of 25%. On 36 shifts of a host's atom with one or two known bonds changed, r²SCAN's mean miss was 0.63 eV, or 56% of the measured shifts' mean size (59% in HSE06 and 52% in PBEsol). Of the 34 that were measured at 0.3 eV or more, it gave 33 the right sign and 1 almost no shift, but it gave the smaller shift of Si–H in silicon the wrong sign. All are lines of O, C, Si, Ge or As, so no metal's line was checked, and none was measured at a lone defect in a bulk crystal. They are of the same bond at a surface, at an interface or in a film, where its strain, screening and charge differ. Our shift was too large in 13 of the 14 where our defect was charged (mostly O–H), and too small in 15 of the 22 where it was neutral. On 6 shifts between two forms of a guest, mostly in heavily doped or implanted samples, r²SCAN's mean miss was 2.55 eV (89%), with every sign right. Most of that miss is from two shifts in SiO₂ between forms of opposite charge, which it made about 2.5 times too large.", "known_error": "In our tests in r²SCAN, a cell about twice as large moved 35 shifts at 16 charged defects by a mean 0.02 eV (1.5% of their mean size) and at most 0.08, and 12 shifts at 6 neutral ones by a mean 0.04 eV (6%) and at most 0.15, at a deep defect in silicon. A cutoff of 600 eV with harder PAW files for the light elements moved 20 shifts by a mean 0.01 eV (0.7%). Like atoms' core levels in the perfect cells differ by up to 0.04 eV, and mostly by under 0.01, so a shift of under 0.1 eV means little. Searching 47 defects again, with three times the random moves, found a state that was over 0.1 eV lower at 5 of their 154 stable charges (3%), all in oxides.", "notes": ["Pt's own line isn't given, as this defect is the reference for Pt's other forms in this crystal."], "lines": [{"line": "O 1s", "atom": "O5", "which": "the O whose bonds the defect changes most, or one of several such, which is on or near a site of its own, 2.0 Å from the nearest part of the defect", "neighbours_in_r²SCAN": "2 Ga at 1.86 to 1.97 Å and 1 Pt at 2.01 Å", "Bader_charge_in_r²SCAN_e": -1.12, "against": "the line of O on the same kind of site in the perfect crystal", "shift_eV": {"r²SCAN": 0.78, "HSE06": 0.82, "PBEsol": 0.79}, "shift_from_the_mean_line_of_all_its_sites_eV": {"r²SCAN": 0.55, "HSE06": 0.59, "PBEsol": 0.57}, "agreement_between_methods": "The three methods agree on the sign. They span 0.04 eV, or 5% of their mean size.", "parts_in_r²SCAN_eV": {"initial_state": 1.12, "screening": -0.34}, "alignment_and_images_included_in_r²SCAN_eV": 0.34, "reference_sites_in_r²SCAN": [{"share": 0.33, "neighbours": "4 Ga at 1.87 to 2.08 Å", "Bader_charge_e": -1.31, "shift_from_the_mean_eV": 0.1}, {"share": 0.33, "neighbours": "3 Ga at 1.84 to 1.94 Å", "Bader_charge_e": -1.3, "shift_from_the_mean_eV": 0.12}, {"is_this_atom's": true, "share": 0.33, "neighbours": "3 Ga at 1.84 to 1.94 Å", "Bader_charge_e": -1.3, "shift_from_the_mean_eV": -0.22}]}, {"line": "Ga 2p", "atom": "Ga11", "which": "of the Ga at and around the defect, the one with the largest initial-state shift, which is on or near a site of its own, 3.1 Å from the nearest part of the defect", "neighbours_in_r²SCAN": "6 O at 1.91 to 2.13 Å", "Bader_charge_in_r²SCAN_e": 1.99, "against": "the line of Ga on the same kind of site in the perfect crystal", "shift_eV": {"r²SCAN": 0.42, "HSE06": 0.44, "PBEsol": 0.39}, "shift_from_the_mean_line_of_all_its_sites_eV": {"r²SCAN": 0.37, "HSE06": 0.39, "PBEsol": 0.33}, "agreement_between_methods": "The three methods agree on the sign. They span 0.05 eV, or 12% of their mean size.", "parts_in_r²SCAN_eV": {"initial_state": 0.46, "screening": -0.04}, "alignment_and_images_included_in_r²SCAN_eV": 0.33, "reference_sites_in_r²SCAN": [{"share": 0.5, "neighbours": "4 O at 1.84 to 1.87 Å", "Bader_charge_e": 1.91, "shift_from_the_mean_eV": 0.04}, {"is_this_atom's": true, "share": 0.5, "neighbours": "6 O at 1.94 to 2.08 Å", "Bader_charge_e": 2.0, "shift_from_the_mean_eV": -0.04}]}], "structure_in_r²SCAN": {"shape": "One Pt lies on a 6-fold site of Ga, with 6 O at 2.00 to 2.04 Å. The site of Ga that holds Pt is of kind 2 of 2, which has 6 O at 1.94 to 2.07 Å in the perfect crystal.", "largest_force_eV_per_Å": 0.02, "nearest_and_most_shifted_atoms": {"columns": "atom, x, y and z (Å from the defect's middle), Bader charge (e), and initial-state shift (eV; Ga 2p and O 1s) from its own site in the perfect crystal, or for one of the defect's own atoms from its reference", "rows": ["Pt1 0.000 0.000 0.000 +1.57 –", "O2 -1.947 0.002 -0.468 -1.15 +0.90", "O3 1.911 0.000 0.601 -1.14 +1.19", "O4 0.347 1.550 -1.231 -1.12 +1.11", "O5 0.350 -1.549 -1.231 -1.12 +1.12", "O6 -0.162 -1.537 1.326 -1.15 +1.18", "O7 -0.164 1.537 1.327 -1.15 +1.18", "Ga8 0.000 -3.105 -0.074 +2.00 +0.40", "Ga9 -0.005 3.105 -0.074 +2.00 +0.40", "Ga10 1.763 1.551 2.048 +1.99 +0.46", "Ga11 1.766 -1.552 2.048 +1.99 +0.46", "Ga12 3.264 -0.001 -0.734 +1.91 +0.40", "O13 -2.486 0.001 2.292 -1.29 +0.43", "Ga14 -2.929 -1.551 -0.712 +1.91 +0.35", "Ga15 -2.931 1.554 -0.713 +1.91 +0.36", "Ga16 -0.125 -1.518 -3.033 +1.91 +0.43"]}, "primitive_cell_Å": ["0.0000 3.0398 0.0000", "-1.3888 0.0000 5.6410", "6.1283 -1.5199 0.0022"], "supercell_matrix": [[-2, -2, -1], [-4, 1, 0], [1, -1, -2]], "nearest_image_Å": 12.6}, "run_times": ["r²SCAN relaxation in VASP, with core levels and a triplet's single point (170 atoms): 2,381 s on 16 vCPUs (AMD EPYC).", "r²SCAN relaxation of the perfect cell in VASP, with core levels (170 atoms): 1,010 s on 16 vCPUs (AMD EPYC).", "r²SCAN single point in VASP, and its Bader charges in critic2, 2 runs (170 atoms): 614 to 739 s each on 16 vCPUs (AMD EPYC).", "r²SCAN single points without a core hole and with each, in VASP, from a semilocal warm-up, 3 runs (170 atoms): 1,242 to 2,180 s each on 16 vCPUs (AMD EPYC, Intel Xeon).", "HSE06 single point without a core hole, in VASP, from a semilocal warm-up, 2 runs (170 atoms): 2,408 to 2,792 s each on 16 vCPUs (AMD EPYC).", "HSE06 single point with a core hole, in VASP, from a semilocal warm-up, 7 runs (170 atoms): 2,048 to 3,728 s each on 16 vCPUs (AMD EPYC, Intel Xeon).", "PBEsol single points without a core hole and with each, in VASP, from a semilocal warm-up, 3 runs (170 atoms): 679 to 742 s each on 16 vCPUs (AMD EPYC).", "PBEsol single point without a core hole, in VASP, from a semilocal warm-up (170 atoms): 371 s on 16 vCPUs (AMD EPYC)."]}